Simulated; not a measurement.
{"formula": "Tb6Al3Si", "space_group": "I4/mcm", "property": "orbital make-up of the electronic states", "method": {"name": "r²SCAN, with Löwdin's projections of the states", "program": "our DFT code", "known_error": "In our tests on 61 crystals, our DFT code and VASP agreed within 0.05 eV on a centre and 1 point on a share nine times in ten, but another choice of orbitals often changes a share by 10 to 60% of itself, and typically moves a centre by 0.1 eV, or by 0.3 for an early metal's d and 0.7 for a metal's p."}, "notes": ["Our DFT code projects the states on free atoms' orbitals, made orthogonal by Löwdin's method, and our own script averages over energy, so counts and shares are approximate.", "A shell's centre is the mean energy of the middle 80% of its filled states, over all its element's atoms, and its marks are the means around their 10% and 90% points. Its count includes its share of the bonds, so a formally empty shell has one too.", "Energies are from the Fermi level, and states are counted down to −17 eV. A shell may have gaps between its marks, so its centre is a mean and needn't be a level. Weight in a distant band can pull a mark far out, and the centre too.", "Densities of states are of both spins, and are converged to about 5%, except beside narrow peaks and in dips. Those at the Fermi level are averaged over about 0.1 eV, so beside a steep edge they take in its tail.", "The rest of the states lies in shells that aren't named, such as most elements' outer s, or in no orbital, as between the atoms. Most metals' empty p shells aren't projected on, so their neighbours' counts and shares take in part of that weight.", "The d shell of Tb is wide enough to take in part of the neighbours' states, so its weight in the filled states and at the Fermi level can be too high.", "The remaining notes are on the crystal's structure and ground state.", "Tb is calculated as trivalent, with its 4f electrons held in the core, so their moment and levels are left out. Its PAW file is pslibrary's, regenerated with an added f projector that was set by agreement with VASP."], "caution": "The crystal's structure or ground state is in some doubt; see the notes after the results.", "structure": {"cell": {"a": 11.62, "c": 15.285}, "sites": [["Tb", "8g", 0, 0.5, 0.1493], ["Tb", "8h", 0.1678, 0.6678, 0], ["Tb", "32m", 0.064, 0.1958, 0.1343], ["Al", "8h", 0.3807, 0.8807, 0], ["Al", "16l", 0.1787, 0.6787, 0.2042], ["Si", "4a", 0, 0, 0.25], ["Si", "4c", 0, 0, 0]], "relaxed_in": "r²SCAN", "starting_structure": "a calculated one from the Materials Project"}, "values": {"filled_shells": {"Tb 5d": {"electrons_per_atom": 2.1, "centre_eV": -1.58, "lower_mark_eV": -4.6, "upper_mark_eV": -0.3}, "Al 3p": {"electrons_per_atom": 2.4, "centre_eV": -1.46, "lower_mark_eV": -3.7, "upper_mark_eV": -0.4}, "Si 3p": {"electrons_per_atom": 3.1, "centre_eV": -2.04, "lower_mark_eV": -3.3, "upper_mark_eV": -0.7}}, "states_at_the_fermi_level_per_eV_per_atom": 0.52, "mean_states_per_eV_per_atom_in_ranges_from_the_fermi_level": {"−1.5 to 0 eV": 0.86, "−0.3 to 0 eV": 0.53, "0 to 0.3 eV": 0.68, "0 to 1.5 eV": 0.79}, "shares_at_the_fermi_level_percent": {"Tb 5d": 78, "Al 3p": 12, "Si 3p": 3, "the rest": 8}, "states_at_the_fermi_level_per_eV_per_atom_of_its_element": {"Tb 5d": 0.67, "Al 3p": 0.2, "Si 3p": 0.16}}, "ground_state": {"method": "r²SCAN", "program": "our DFT code", "energy_above_hull_meV_per_atom": 33, "magnetic_order_without_4f_moments": "ferromagnetic", "kind_of_order_is_decided_in_this_method": false}, "notes_on_the_results": {"notes": ["Within 1.5 eV of the Fermi level the density of states, per eV and atom and averaged over about 0.1 eV, is highest (1.19) at −0.50 eV. It stays above half of that from −2.03 to −0.18 eV, which reaches beyond those 1.5 eV. Within 1.5 eV of the Fermi level it is lowest (0.49) at −0.05 eV.", "The remaining notes are on the crystal's structure and ground state.", "The magnetic order is undecided, since a rougher run with opposed spins, which are slight within the atomic spheres, ended near or below parallel spins and wasn't followed up. DFT often gives a metal weak moments, outside its 4f shells, that the real one lacks, so this one's may not be real. In the real crystal, ordered 4f spins can induce such weak moments, and set their order."]}, "run_times": {"this_property": ["Our DFT code, r²SCAN single point with density of states (40 atoms, 5×5×5 k-mesh, 8×8×8 k-mesh for the density of states, spin-polarised): 20 min on 16 vCPUs (AMD EPYC)."]}}